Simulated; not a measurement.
{"step": "CH3N(CH3)CH2CHN(CH)CH3* → CH3N(CH3)CH2CHN(C)CH3* + H*", "face": "CoAl(110)", "about": "Part of a network of reactions for the thermal atomic layer deposition of CoAl on itself. The slab was cut from the crystal at rev-vdW-DF2's lattice (a = 2.839 Å), and is 6.2 Å thick, with its lowest 50% of atoms held and Al and Co outermost. It's the face that NiAl and RhAl have lowest in rev-vdW-DF2, and its surface energy is 5% above that of CoAl's own lowest, (210), at the middle of the film's range of chemical potentials. In rev-vdW-DF2's tests of this slab with Cl, CO and an adatom, a finer k-mesh than the energies' moved an energy of adsorption by up to 0.02 eV (0.8%), a wider cell (where the site was the same) by 0.006 eV (0.3%), and more held layers by 0.04 eV (1.9%), where the percentages are of those energies' mean size. The clean slab has no moment in rev-vdW-DF2, but r²SCAN+rVV10 has a magnetic state that is 41 meV an atom lower, which isn't used.", "method": "Plane-wave PAW DFT in our DFT code. rev-vdW-DF2 made the structures and vibrations, from starts that learned potentials proposed, and r²SCAN+rVV10, optB88-vdW and RPBE are single points on those structures. optB88-vdW is close kin to rev-vdW-DF2, so their agreement shows little, and RPBE has no dispersion, so it binds large fragments too weakly. A star marks what is adsorbed. Each fragment is alone in its cell on a clean face, where a film that grows is crowded and rough. Energies are electronic, with no zero-point energy unless they say so. The slab is Al32Co32, with its lowest 32 atoms held, in a cell of 0.91 nm² by 25 Å, with a dipole correction. Its k-mesh is 2×2 shifted for structures and 3×3 shifted for energies, which are extrapolated from a Gaussian smearing of 0.2 eV. Each energy had a search for lower electronic states. rev-vdW-DF2's also tested for a magnet, and the other methods have spin only where it found one. Wavenumbers are with the slab held still, so by the reduced mass the stretch of a bond to one of its atoms is too low, by up to about half where that atom is much the lighter. Reactants and products are each at their lowest found, and apart, from runs that aren't among those timed here. Atoms count as bonded within 1.22 times the sum of their covalent radii plus 0.1 Å, and hollows of different stacking aren't told apart.", "search": "The learned potential PET-MAD began 18 scans and 40 guesses with the bonds half made, and refined the lowest, which it also tried at 24 other places. Another learned potential climbed from 32 copies of the lowest tops. DFT tried 3 of the lowest paths, and a lower one may exist. Moves between sites and conformers are taken to be faster than the step. One calculator jumped between all these structures, which is the likely cause of any warning on its trajectory's energy.", "known_errors": ["Against 15 barriers of small molecules on Ru, Rh, Ir and NiAl, derived from measurements (three are those of functionals that match molecular beams, one of them RPBE), the mean absolute error was 0.41 eV (46% of the mean size) in rev-vdW-DF2, 0.50 (55%) in r²SCAN+rVV10, 0.35 (39%) in optB88-vdW and 0.16 (18%) in RPBE. On average rev-vdW-DF2 put the 7 from the gas 0.56 eV (77%) too low, the 5 splittings on the surface 0.29 eV (31%) too low and the 3 recombinations 0.28 eV (22%) too high. In rev-vdW-DF2, 29 differences between them of over 0.2 eV (0.87 on average) were 58% off, and 86% had the right sign. So rev-vdW-DF2 missed our pass mark (0.2 eV and 25%, with differences under 50% off and 85% right in sign). RPBE met it. Trends between faces are barely tested. No measured case had a halogen, a precursor or a large ligand, or was on Mo or a silicide.", "A random 162 steps were searched again on PET-MAD alone, about three times as hard and from another seed. In rev-vdW-DF2 its top was over 0.1 eV lower (about 14% of a typical barrier) in 24, and that much higher in 11. Only 10 of the lower ones were converged saddles that lead to the products, and those were at most 0.5 eV lower.", "As a test of the program alone, VASP made r²SCAN+rVV10 single points on the same structures for 1099 steps of smaller fragments without spin. Its barriers differed from our DFT code's by a mean 0.004 eV (0.6% of their mean size), and by at most 0.03."], "outcome": "The top is a saddle that was converged on DFT's forces, with a negative curvature along its mode. DFT relaxations from its two sides gave the structures before and after it. Those could stop at 0.05 eV/Å, so either may be a shelf and no true minimum.", "top_above_the_reactants_eV": {"rev-vdW-DF2": 0.43, "r²SCAN+rVV10": 0.46, "optB88-vdW": 0.55, "RPBE": 0.48, "range": "0.12 eV, 25% of their mean size (0.12 eV without RPBE)"}, "reaction_energy_eV": {"rev-vdW-DF2": -0.49, "r²SCAN+rVV10": -0.53, "optB88-vdW": -0.38, "RPBE": -0.45, "range": "0.15 eV, 32% of their mean size (0.15 eV without RPBE)", "signs": "agree"}, "rates": {"about": "By transition-state theory, at kT/h over the highest in free energy of the top and the two sides, with no tunnelling, diffusion or count of equivalent paths. Where two fragments meet, a constant is per site, and is to be multiplied by both coverages. The adsorbate's atoms vibrate harmonically on a rigid slab, with imaginary modes and those under 50 cm⁻¹ raised to that, which understates the entropy of what is loosely bound.", "°C": [200, 300, 400], "forward": {"rev-vdW-DF2_zero_point_change_to_the_top_eV": -0.16, "rev-vdW-DF2_prefactor_over_the_top_at_300_°C_per_s": "1.3e+13", "log10_rate_constant_per_s": {"rev-vdW-DF2": [10.2, 10.8, 11.2], "r²SCAN+rVV10": [9.9, 10.5, 11.0], "optB88-vdW": [8.9, 9.7, 10.3], "RPBE": [9.7, 10.3, 10.8], "range": [1.3, 1.1, 0.9], "range_without_RPBE": [1.3, 1.1, 0.9]}}, "backward": {"rev-vdW-DF2_zero_point_change_to_the_top_eV": 0.0, "rev-vdW-DF2_prefactor_over_the_top_at_300_°C_per_s": "6.5e+12", "log10_rate_constant_per_s": {"rev-vdW-DF2": [3.0, 4.7, 6.0], "r²SCAN+rVV10": [2.3, 4.1, 5.5], "optB88-vdW": [2.8, 4.6, 5.9], "RPBE": [2.9, 4.6, 5.9], "range": [0.7, 0.6, 0.5], "range_without_RPBE": [0.7, 0.6, 0.5]}}}, "in_rev-vdW-DF2": {"apart": {"CH3N(CH3)CH2CHN(CH)CH3*": "C to 1 Co (×2); N to 1 Al", "CH3N(CH3)CH2CHN(C)CH3*": "C to 2 Al and 2 Co; C to 1 Co; N to 1 Al", "H*": "H to 2 Co"}, "along_the_path": {"before": {"eV_against_the_top_on_the_structures_mesh": 0.0, "parting_C1–H2_Å": 1.28, "bonded": "C to 1 Al and 2 Co; H to 1 Co; C to 1 Co; N to 1 Al"}, "top": {"eV_against_the_top_on_the_structures_mesh": 0.0, "parting_C1–H2_Å": 1.4, "bonded": "C to 2 Al and 2 Co; H to 1 Co; C to 1 Co; N to 1 Al"}, "after": {"eV_against_the_top_on_the_structures_mesh": -0.7, "parting_C1–H2_Å": 2.74, "bonded": "C to 2 Al and 2 Co; H to 2 Co; C to 1 Co; N to 1 Al"}}, "at_the_top": {"bonds_to_the_slab_Å": {"C1–Co(s)": [1.8, 1.91], "C1–Al(s)": [2.46, 2.55], "H2–Co(s)": [1.54], "C8–Co(s)": [2.07], "N13–Al(s)": [2.22]}, "own_bonds_Å": {"C1–H2": 1.4, "C1–N3": 1.34, "N3–C4": 1.45, "N3–C8": 1.47, "C8–C10": 1.52, "C10–N13": 1.48, "N13–C14": 1.48, "N13–C18": 1.48}, "bader_charge_e": -0.88, "bader_charges_e": {"C1": -0.13, "N3": -1.1, "C4": 0.33, "C8": 0.12, "C10": 0.3, "N13": -1.08, "C14": 0.28, "C18": 0.28}, "work_function_eV": {"clean": 5.0, "with_it": 3.15}, "d_band_centre_of_the_bonded_atoms_when_clean_eV": -0.72, "largest_move_of_a_slab_atom_Å": 0.28, "wavenumbers_cm-1": "294i 61 77 101 127 156 178 194 212 253 255 274 309 332 359 396 412 428 464 551 615 668 793 821 940 966 1000 1019 1038 1063 1073 1084 1133 1155 1199 1224 1264 1277 1344 1372 1377 1395 1409 1417 1422 1426 1429 1435 1448 1495 1916 2822 2848 2887 2893 2905 2947 2980 2985 2991 3015 3025 3050", "structure_Å": "C1 0.00 0.00 1.23; H2 0.89 1.06 1.46; N3 -0.42 -0.39 2.45; C4 -0.46 0.40 3.66; H5 0.40 1.09 3.67; H6 -1.40 0.99 3.72; H7 -0.40 -0.25 4.54; C8 -1.36 -1.46 2.08; H9 -2.38 -1.08 2.28; C10 -1.23 -2.76 2.84; H11 -2.14 -3.34 2.62; H12 -1.21 -2.57 3.94; N13 -0.07 -3.61 2.49; C14 -0.26 -4.96 3.06; H15 -1.21 -5.38 2.71; H16 -0.26 -4.91 4.16; H17 0.55 -5.62 2.71; C18 1.19 -3.07 3.04; H19 1.36 -2.04 2.69; H20 2.03 -3.69 2.70; H21 1.14 -3.07 4.15; Al(s) -1.76 1.09 -0.10; Al(s) 1.69 -1.37 -0.08; Co(s) 0.77 0.98 -0.07; Co(s) -0.83 -1.28 0.08; Al(s) 0.01 -3.64 0.27"}}, "run_times": ["a search for a fragment's poses with the learned potential PET-MAD (85 atoms): 584 s on 16 vCPUs (AMD EPYC).", "a search for a step's saddles with the learned potential PET-MAD (85 atoms): 1,034 s on 16 vCPUs (AMD EPYC).", "rev-vdW-DF2 search for a saddle and its ends in our DFT code, with the learned potential PET-MAD choosing the steps, 2 runs (85 atoms): 215 to 370 s each on 16 vCPUs (AMD EPYC).", "rev-vdW-DF2 relaxation of a slab in our DFT code (64 atoms): 17 s on 16 vCPUs (AMD EPYC).", "rev-vdW-DF2 single point on a slab in our DFT code, with a search for lower electronic states, 3 runs (64 to 85 atoms): 11 to 496 s each on 16 vCPUs (AMD EPYC, Intel Xeon).", "r²SCAN+rVV10 single point on a slab in our DFT code, with a search for lower electronic states, 2 runs (64 to 85 atoms): 66 to 92 s each on 16 vCPUs (AMD EPYC).", "optB88-vdW single point on a slab in our DFT code, with a search for lower electronic states, 2 runs (64 to 85 atoms): 23 to 33 s each on 16 vCPUs (AMD EPYC).", "RPBE single point on a slab in our DFT code, with a search for lower electronic states, 2 runs (64 to 85 atoms): 18 to 28 s each on 16 vCPUs (AMD EPYC).", "searches for saddles and their ends with a learned potential, and not DFT (85 atoms): 14 s on one shared H100.", "rev-vdW-DF2 force constants of an adsorbate by finite differences in our DFT code, 4 runs (85 atoms): 303 to 396 s each on 16 vCPUs (AMD EPYC)."]}